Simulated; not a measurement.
{"step": "SiHCl3* → SiCl3* + H*", "covered_by": "CO*, 9 in the cell, or 7.8 a nm²", "face": "NiSi₂(111)", "about": "Part of a network of reactions for the thermal atomic layer deposition of NiSi2 on itself. The slab was cut from the crystal at rev-vdW-DF2's lattice (a = 5.437 Å), and is 10.9 Å thick, with its lowest 50% of atoms held and Si outermost. In rev-vdW-DF2 it had the lowest surface energy of 18 endings of 9 low-index faces that aren't polar, each in its smallest cell, at chemical potentials midway between those of the film's equilibria with its two neighbouring solids. In rev-vdW-DF2's tests of this slab with Cl, CO and an adatom, a finer k-mesh than the energies' moved an energy of adsorption by up to 0.02 eV (2.5%), a wider cell (where the site was the same) by 0.009 eV (1.1%), and more held layers by 0.01 eV (1.2%), where the percentages are of those energies' mean size.", "method": "Plane-wave PAW DFT in our DFT code. rev-vdW-DF2 made the structures and vibrations, from starts that learned potentials proposed, and r²SCAN+rVV10, optB88-vdW and RPBE are single points on those structures. optB88-vdW is close kin to rev-vdW-DF2, so their agreement shows little. RPBE has no dispersion, so it binds large fragments too weakly, to the slab and to each other. A star marks what is adsorbed. Energies are electronic, with no zero-point energy unless they say so. PET-MAD ran with D3 dispersion. The slab is Ni36Si72, with its lowest 54 atoms held, in a cell of 1.15 nm² by 30 Å, with a dipole correction. Its k-mesh is 2×2 shifted for structures and 3×3 shifted for energies, which are extrapolated from a Gaussian smearing of 0.2 eV. Each energy had a search for lower electronic states. rev-vdW-DF2's also tested for a magnet, and the other methods have spin only where it found one. In a bond or a structure the slab's atoms are marked (s) and the layer's (l), and z is from the slab's highest atom under the layer alone. Atoms count as bonded within 1.22 times the sum of their covalent radii plus 0.1 Å, and hollows of different stacking aren't told apart. Wavenumbers are with the slab held still, so by the reduced mass the stretch of a bond to one of its atoms is too low, by up to about half where that atom is much the lighter. The layer is held still too, so the stretch of a heavy atom's bond to one of its light atoms can be several times too low. The layer's copies are spectators, and whatever the equation names is added to them. Every structure has that same count, which stay whole on the slab but are arranged anew, and its energy is taken against the layer alone, as its own search arranged it, which needn't be the lowest way. What is added can squeeze the spectators into the rest of a small cell, which can cost more than on a wide face at this coverage. Only a metal atom that is added, bare or in a complex, may bond to spectators, and not if one of its ligands is their like. Any other bond to one counts as another species, and so as another step. Whether such a layer would form, or last at a process's temperature, isn't tested here. Each reactant and product is at its lowest found, in a cell of its own with the whole layer. But SiHCl3* was sought by landing the free molecule, so a lower form may lie behind a barrier. A path may pass through such a form, and the values still count from the given one.", "the_layer_alone_in_rev-vdW-DF2": {"copies_by_their_bonds": {"C to 1 Si": 5, "C to 1 Ni and 1 Si": 4}}, "search": "The learned potential PET-MAD began 18 scans and 40 guesses with the bonds half made, tried tops in 112 further arrangements of the spectators, and refined the lowest. DFT tried 1 of its lowest paths, and a lower one may exist. Moves between sites, of the spectators too, are taken to be faster than the step.", "known_errors": ["Against 15 barriers of small molecules on Ru, Rh, Ir and NiAl, derived from measurements (three are those of functionals that match molecular beams, one of them RPBE), the mean absolute error was 0.41 eV (46% of the mean size) in rev-vdW-DF2, 0.50 (55%) in r²SCAN+rVV10, 0.35 (39%) in optB88-vdW and 0.16 (18%) in RPBE. On average rev-vdW-DF2 put the 7 from the gas 0.56 eV (77%) too low, the 5 splittings on the surface 0.29 eV (31%) too low and the 3 recombinations 0.28 eV (22%) too high. In rev-vdW-DF2, 29 differences between them of over 0.2 eV (0.87 on average) were 58% off, and 86% had the right sign. So rev-vdW-DF2 missed our pass mark (0.2 eV and 25%, with differences under 50% off and 85% right in sign). RPBE met it. Trends between faces are barely tested. No measured case had a halogen, a precursor or a large ligand, or was on Mo or a silicide.", "That check is of clean faces. Among spectators only two values were checked, water's binding among O on Ru and CO's barrier to burning among O on Rh (with 0.44 of a layer, against the measured 0.5), and the mean absolute error was 0.18 eV (20% of the mean size) in rev-vdW-DF2, 0.33 (37%) in r²SCAN+rVV10, 0.18 (21%) in optB88-vdW and 0.27 (30%) in RPBE. These are too few for a pass.", "A lower arrangement may exist. A fragment that is no step's reactant has seldom had such a start.", "Of 161 random states and tops on covered faces, a search twice as long from another seed found one lower by over 0.1 eV for 29 (18%), by 1.12 eV at most, and only a higher one for 25. It found one for 1 of the 2 that had none.", "In 14 random cases with no spin in the narrower cells, VASP's r²SCAN+rVV10 gave the saddles' heights over their two ends within 0.008 eV of this program's on average (1.0% of their mean size), and 0.04 eV at worst."], "outcome": "On the lowest proposed path DFT couldn't converge this step's saddle, so the barrier is only an estimate, which may be too high or too low. The top is no stationary point: DFT relaxed it with its reacting coordinates held where PET-MAD's path was highest, and with springs on any other bond within the adsorbate that was about to part. ", "top_above_the_free_molecule_eV": {"clean": {"rev-vdW-DF2": 0.12, "r²SCAN+rVV10": 0.2, "optB88-vdW": 0.05, "RPBE": 0.9}}, "in_rev-vdW-DF2": {"apart": {"H*": "H to 1 Si"}, "at_the_top": {"bonds_to_the_slab_Å": {"Si2–Si(s)": [2.73], "H3–Si(s)": [1.84]}, "own_bonds_Å": {"Cl1–Si2": 2.08, "Si2–H3": 1.59, "Si2–Cl4": 2.08, "Si2–Cl5": 2.08}, "bader_charge_e": -0.23, "bader_charges_e": {"Cl1": -0.7, "Si2": 2.47, "H3": -0.58, "Cl4": -0.71, "Cl5": -0.7}, "work_function_eV": {"the_layer_alone": 5.31, "with_it": 5.72}, "wavenumbers_cm-1": "85i 43 55 71 95 114 150 189 230 384 481 491 564 846 1458", "to_the_nearest_spectators_Å": ["H3–C(l) 3.11", "Cl5–O(l) 3.13", "Cl4–O(l) 3.14"], "structure_Å": "Cl1 0.00 0.00 4.01; Si2 -0.36 -1.26 2.39; H3 -0.02 -0.09 1.37; Cl4 1.18 -2.64 2.61; Cl5 -2.25 -1.98 2.87; Si(s) -0.63 -2.19 -0.17; Si(s) 0.99 0.69 0.04; C(l) 2.41 1.77 0.81; O(l) -1.32 -4.86 2.05; O(l) 3.79 -4.36 2.23"}}, "notes": ["In rev-vdW-DF2 the reactant's state has a rearranged layer and slab, which by themselves lie 0.77 eV below those against which the top is taken. The path wasn't joined to it, so no energy or rate is taken from that state.", "The two faces' tops are bound in unlike ways, so their difference includes a change of path."], "doubts": ["Some of these results are doubtful; see the notes after them."], "notes_on_the_results": {"doubts": ["The layer itself may not last. In rev-vdW-DF2 a structure of it in which two copies came within bonding distance lay 0.56 eV lower, and was set aside."]}, "run_times": ["a search for a fragment's layers with the learned potential PET-MAD (144 atoms): 4,482 s on 16 vCPUs (AMD EPYC).", "anneals by molecular dynamics, and relaxations with a learned potential, and not DFT (126 atoms): 130 s on one shared H100.", "relaxations with a learned potential, and not DFT (126 atoms): 2 s on one shared H100.", "rev-vdW-DF2 relaxation of a slab in our DFT code, 5 runs (126 atoms): 213 to 413 s each on 16 vCPUs (AMD EPYC).", "rev-vdW-DF2 single point on a slab in our DFT code, with a search for lower electronic states, 4 runs (126 to 131 atoms): 54 to 553 s each on 16 vCPUs (AMD EPYC, Intel Xeon).", "a search for a fragment's poses with the learned potential PET-MAD (113 atoms): 843 s on 16 vCPUs (Intel Xeon).", "a search for a step's saddles with the learned potential PET-MAD, 2 runs (113 to 131 atoms): 2,218 to 2,651 s each on 16 vCPUs (AMD EPYC).", "a search for a fragment's poses among spectators with the learned potential PET-MAD (131 atoms): 854 s on 16 vCPUs (AMD EPYC).", "rev-vdW-DF2 search for a saddle and its ends in our DFT code, with the learned potential PET-MAD choosing the steps (131 atoms): 2,124 s on 16 vCPUs (Intel Xeon).", "r²SCAN+rVV10 single point on a slab in our DFT code, with a search for lower electronic states, 2 runs (126 to 131 atoms): 183 to 401 s each on 16 vCPUs (AMD EPYC).", "optB88-vdW single point on a slab in our DFT code, with a search for lower electronic states, 2 runs (126 to 131 atoms): 198 to 225 s each on 16 vCPUs (Intel Xeon).", "RPBE single point on a slab in our DFT code, with a search for lower electronic states, 2 runs (126 to 131 atoms): 54 to 95 s each on 16 vCPUs (AMD EPYC).", "rev-vdW-DF2 force constants of an adsorbate by finite differences in our DFT code (131 atoms): 813 s on 16 vCPUs (Intel Xeon)."]}